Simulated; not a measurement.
{"formula": "Y2MnO2Se2", "space_group": "C2/m", "property": "magnetic ground state among collinear orders", "method": {"name": "r²SCAN", "program": "dft", "known_error": "On insulators without a U in our tests, it told rightly whether a magnet has a net moment or is an antiferromagnet in 124 of 135, missed measured ordered moments by 0.4 μB on average, and gave an order to 9 of 22 that really have none. Its competing phases and elements may have used any of our builds. Put on one zero, their energies agreed within 0.13 meV per atom in nine of ten, but about one magnetic run in fifty ended in another state."}, "notes": ["The moments are spins alone, and a site's is that within a sphere whose radius is about 0.4 of its atom's shortest bond."], "caution": "Some of these results are doubtful; see the notes after them.", "structure": {"cell": {"a": 11.307, "b": 3.773, "c": 6.975, "beta": 122.05}, "sites": [["Y", "4i", 0.1912, 0, 0.7504], ["Mn", "2a", 0, 0, 0], ["O", "4i", 0.2007, 0, 0.0827], ["Se", "4i", 0.4332, 0, 0.6671]], "relaxed_in": "r²SCAN", "starting_structure": "a calculated one from the Alexandria database"}, "values": {"magnetic_order": "antiferromagnetic", "kind_of_order_is_decided_in_this_method": true, "net_moment_μB_per_formula_unit": 0.0, "site_moments_μB": {"Mn": [3.91, -3.91], "O": [0.04, -0.04]}, "list_of_orders": [{"order": "the ground state's order (spins opposed in all of the Mn–Mn pairs at 3.77 Å, half at 5.96 Å, half at 6.51 Å and none at 6.98 Å)", "energy_meV_per_magnetic_atom": -12.3}, {"order": "spins opposed in all of the Mn–Mn pairs at 3.77 Å, half at 5.96 Å, half at 6.51 Å and all at 6.98 Å", "energy_meV_per_magnetic_atom": -12.1}, {"order": "spins opposed in none of the Mn–Mn pairs at 3.77 Å, none at 5.96 Å, all at 6.51 Å and all at 6.98 Å", "energy_meV_per_magnetic_atom": -10.6}, {"order": "spins opposed in none of the Mn–Mn pairs at 3.77 Å, all at 5.96 Å, none at 6.51 Å and all at 6.98 Å", "energy_meV_per_magnetic_atom": -8.7}, {"order": "parallel spins", "energy_meV_per_magnetic_atom": 0}]}, "ground_state": {"method": "r²SCAN", "program": "dft", "energy_above_hull_meV_per_atom": 72}, "notes_on_the_results": {"notes": ["By their coarse meshes of k-points, the list's energies can be several meV off.", "Another structure of this formula, one built by analogy with a form of Ce₂MnO₂Se₂, in space group P-4m2, lies 55 meV per atom below the crystal.", "Spins are opposed in all of the Mn–Mn pairs at 3.77 Å. The spins form alternating (110) layers, 3.5 Å apart.", "This is the lowest state found from six collinear starts. The list's distances and energies, per Mn, are from rougher runs with fewer k-points, on the structure relaxed from parallel spins. With the full k-points, and relaxed only where that promised a gain, this state lies 12.1 meV per Mn below parallel spins. Relaxing this order promised next to no gain, so its structure is the one to which the parallel start relaxed. The list leaves out further states, from −1.9 up.", "Without a U, the gap in r²SCAN of a compound with moments on an open d shell can be several times too narrow."]}}